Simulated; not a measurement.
{"series": "Guests in place of Ta at 0.8 and 4.2 Å in TaSi₂(10-12)", "what_changes": "the guest", "about": "These values are gathered from the members' own records, and the series may have further members that aren't given here. A pair of members is compared in the methods that have both. The methods disagree on it if two put it in opposite orders, each by more than any stated margin, and it's otherwise too close to tell if one is within that margin. Signs are counted likewise. A percentage is null where the mean size is within the margin. Agreement between methods doesn't show that they're right.", "quantities": [{"quantity": "the formation energy at the inner site, in eV", "methods_and_checks": ["Plane-wave PAW DFT in VASP 6.6.1, with its usual datasets at 450 eV. rev-vdW-DF2 made the structures, from the proposals of the learned potential PET-MAD. RPBE, BEEF-vdW and r²SCAN+rVV10 are single points on those, with all lengths scaled to each one's own lattice. The face is an ideal one, in a small cell with no other defect, and energies are electronic unless they say otherwise. The outer site is that element's outermost, and the inner one the deepest that was calculated on the same sublattice, each with its depth under the face's outermost atoms. B, C, N, O, P, S, the halogens, Ga, As, In and Sb are counted from their hydrides less H2, H from H2, Mn from its free atom, and the rest from their solids. Our check against measurements, mostly quoted ones, had only lone atoms in pure metals, with no halogen and only two on a lattice site. It added the interstitials' zero-point energies. For the deepest H's energy against the enthalpy of solution in the bulk, in 14 cases (H), rev-vdW-DF2 was off by a mean 0.11 eV (24% of their mean size), and by 21% in the changes between them, which met our mark. The first figure is 42% in RPBE, 52% in BEEF-vdW and 23% in r²SCAN+rVV10. For the face's state against the deepest, beside the enthalpy of segregation, in 15 cases (C, S, Si and H), rev-vdW-DF2 was off by a mean 0.29 eV (23% of their mean size), and by 56% in the changes between them, which missed our mark. The first figure is 25% in RPBE, 25% in BEEF-vdW and 30% in r²SCAN+rVV10. Those on a lattice site were off by 0.70 eV (50%) and 0.75 eV (79%), against measurements that we had marked beforehand as weak."], "members": [{"member": "H", "note": "At 4.2 Å the guest lies 1.5 Å off the site, at the side of the vacancy, whose own cost these energies include. The state at 1.2 Å isn't the lowest that was found. A structure with the guest over 2.4 Å from the site lies 0.65 eV lower, in rev-vdW-DF2 on the structures' mesh, and such structures weren't sought for themselves.", "rev-vdW-DF2": 3.93, "RPBE": 4.0, "BEEF-vdW": 4.28, "r²SCAN+rVV10": 4.28}, {"member": "B", "note": "At 0.8 Å the guest lies 1.1 Å off the site, beside or over the vacancy, rather than in it. At 4.2 Å the guest lies 1.3 Å off the site, beside or over the vacancy, rather than in it. The state at 0.8 Å has one of the film's atoms 1.3 Å off its site, so its energy includes that rearrangement. The state at 0.8 Å isn't the lowest that was found. A structure with the guest over 2.4 Å from the site lies 0.82 eV lower, in rev-vdW-DF2 on the structures' mesh, and such structures weren't sought for themselves. The state at 1.2 Å isn't the lowest that was found. A structure with the guest over 2.4 Å from the site lies 1.10 eV lower, in rev-vdW-DF2 on the structures' mesh, and such structures weren't sought for themselves. The state at 3.3 Å isn't the lowest that was found. A structure with the guest over 2.4 Å from the site lies 0.49 eV lower, in rev-vdW-DF2 on the structures' mesh, and such structures weren't sought for themselves. The state at 4.2 Å isn't the lowest that was found. A structure with the guest over 2.4 Å from the site lies 0.66 eV lower, in rev-vdW-DF2 on the structures' mesh, and such structures weren't sought for themselves.", "rev-vdW-DF2": 3.61, "RPBE": 3.84, "BEEF-vdW": 3.94, "r²SCAN+rVV10": 4.08}, {"member": "C", "note": "At 0.8 Å the guest lies 1.5 Å off the site, beside or over the vacancy, rather than in it. At 4.2 Å the guest lies 1.4 Å off the site, beside or over the vacancy, rather than in it. The state at 0.8 Å isn't the lowest that was found. A structure with one of the film's atoms moved by over 1.5 Å lies 1.16 eV lower, in rev-vdW-DF2 on the structures' mesh, and such structures weren't sought for themselves. The state at 1.2 Å isn't the lowest that was found. A structure with the guest over 2.4 Å from the site lies 0.56 eV lower, in rev-vdW-DF2 on the structures' mesh, and such structures weren't sought for themselves. The state at 3.3 Å has one of the film's atoms 1.3 Å off its site, so its energy includes that rearrangement. The state at 4.2 Å has one of the film's atoms 1.3 Å off its site, so its energy includes that rearrangement. The state at 4.2 Å isn't the lowest that was found. A structure with the guest over 2.4 Å from the site lies 0.25 eV lower, in rev-vdW-DF2 on the structures' mesh, and such structures weren't sought for themselves.", "rev-vdW-DF2": 6.36, "RPBE": 6.72, "BEEF-vdW": 6.67, "r²SCAN+rVV10": 6.94}, {"member": "N", "note": "At 0.8 Å the guest lies 1.6 Å off the site, beside or over the vacancy, rather than in it. At 4.2 Å the guest lies 1.4 Å off the site, beside or over the vacancy, rather than in it. The state at 0.8 Å has one of the film's atoms 1.4 Å off its site, so its energy includes that rearrangement. The state at 0.8 Å isn't the lowest that was found. A structure with one of the film's atoms moved by over 1.5 Å lies 0.74 eV lower, in rev-vdW-DF2 on the structures' mesh, and such structures weren't sought for themselves.", "rev-vdW-DF2": 4.77, "RPBE": 5.26, "BEEF-vdW": 5.15, "r²SCAN+rVV10": 5.28}, {"member": "O", "note": "At 0.8 Å the guest lies 1.3 Å off the site, beside or over the vacancy, rather than in it. At 4.2 Å the guest lies 1.6 Å off the site, beside or over the vacancy, rather than in it. The state at 0.8 Å has one of the film's atoms 1.3 Å off its site, so its energy includes that rearrangement. The state at 0.8 Å isn't the lowest that was found. A structure with one of the film's atoms moved by over 1.5 Å lies 0.29 eV lower, in rev-vdW-DF2 on the structures' mesh, and such structures weren't sought for themselves. The state at 1.2 Å isn't the lowest that was found. A structure with the guest over 2.4 Å from the site lies 0.57 eV lower, in rev-vdW-DF2 on the structures' mesh, and such structures weren't sought for themselves.", "rev-vdW-DF2": 3.83, "RPBE": 4.32, "BEEF-vdW": 4.23, "r²SCAN+rVV10": 4.21}, {"member": "F", "note": "At 0.8 Å the guest lies 1.7 Å off the site, beside or over the vacancy, rather than in it. At 4.2 Å the guest lies 1.1 Å off the site, beside or over the vacancy, rather than in it. The state at 0.8 Å isn't the lowest that was found. A structure with the guest over 2.4 Å from the site lies 0.95 eV lower, in rev-vdW-DF2 on the structures' mesh, and such structures weren't sought for themselves. The state at 1.2 Å isn't the lowest that was found. A structure with the guest over 2.4 Å from the site lies 1.17 eV lower, in rev-vdW-DF2 on the structures' mesh, and such structures weren't sought for themselves. The state at 3.3 Å has one of the film's atoms 1.4 Å off its site, so its energy includes that rearrangement. The state at 3.3 Å isn't the lowest that was found. A structure with the guest over 2.4 Å from the site lies 0.73 eV lower, in rev-vdW-DF2 on the structures' mesh, and such structures weren't sought for themselves.", "rev-vdW-DF2": 4.19, "RPBE": 4.6, "BEEF-vdW": 4.54, "r²SCAN+rVV10": 4.53}, {"member": "Mg", "rev-vdW-DF2": 2.75, "RPBE": 2.8, "BEEF-vdW": 2.91, "r²SCAN+rVV10": 3.05}, {"member": "Si", "note": "At 0.8 Å the guest lies 1.1 Å off the site, beside or over the vacancy, rather than in it. The state at 3.3 Å isn't the lowest that was found. A structure with one of the film's atoms moved by over 1.5 Å lies 0.21 eV lower, in rev-vdW-DF2 on the structures' mesh, and such structures weren't sought for themselves.", "rev-vdW-DF2": 3.92, "RPBE": 3.89, "BEEF-vdW": 4.05, "r²SCAN+rVV10": 4.38}, {"member": "P", "note": "At 0.8 Å the guest lies 2.1 Å off the site, beside or over the vacancy, rather than in it. At 4.2 Å the guest lies 0.9 Å off the site, beside or over the vacancy, rather than in it. The state at 1.2 Å isn't the lowest that was found. A structure with the guest over 2.4 Å from the site lies 0.44 eV lower, in rev-vdW-DF2 on the structures' mesh, and such structures weren't sought for themselves. The state at 3.3 Å isn't the lowest that was found. A structure with one of the film's atoms moved by over 1.5 Å lies 0.65 eV lower, in rev-vdW-DF2 on the structures' mesh, and such structures weren't sought for themselves. The state at 4.2 Å isn't the lowest that was found. A structure with one of the film's atoms moved by over 1.5 Å lies 0.33 eV lower, in rev-vdW-DF2 on the structures' mesh, and such structures weren't sought for themselves.", "rev-vdW-DF2": 3.45, "RPBE": 3.95, "BEEF-vdW": 3.81, "r²SCAN+rVV10": 4.13}, {"member": "S", "note": "At 0.8 Å the guest lies 2.2 Å off the site, beside or over the vacancy, rather than in it. At 4.2 Å the guest lies 1.1 Å off the site, beside or over the vacancy, rather than in it. The state at 0.8 Å isn't the lowest that was found. A structure with the guest over 2.4 Å from the site lies 0.33 eV lower, in rev-vdW-DF2 on the structures' mesh, and such structures weren't sought for themselves. The state at 1.2 Å isn't the lowest that was found. A structure with the guest over 2.4 Å from the site lies 0.29 eV lower, in rev-vdW-DF2 on the structures' mesh, and such structures weren't sought for themselves. The state at 3.3 Å has one of the film's atoms 1.5 Å off its site, so its energy includes that rearrangement. The state at 3.3 Å isn't the lowest that was found. A structure with one of the film's atoms moved by over 1.5 Å lies 0.76 eV lower, in rev-vdW-DF2 on the structures' mesh, and such structures weren't sought for themselves.", "rev-vdW-DF2": 3.77, "RPBE": 4.44, "BEEF-vdW": 4.29, "r²SCAN+rVV10": 4.43}, {"member": "Cl", "note": "At 0.8 Å the guest lies 1.7 Å off the site, beside or over the vacancy, rather than in it. At 4.2 Å the guest lies 1.0 Å off the site, beside or over the vacancy, rather than in it. The state at 0.8 Å isn't the lowest that was found. A structure with the guest over 2.4 Å from the site lies 1.02 eV lower, in rev-vdW-DF2 on the structures' mesh, and such structures weren't sought for themselves. The state at 3.3 Å has one of the film's atoms 1.4 Å off its site, so its energy includes that rearrangement. The state at 3.3 Å isn't the lowest that was found. A structure with one of the film's atoms moved by over 1.5 Å lies 1.74 eV lower, in rev-vdW-DF2 on the structures' mesh, and such structures weren't sought for themselves.", "rev-vdW-DF2": 5.3, "RPBE": 6.03, "BEEF-vdW": 5.92, "r²SCAN+rVV10": 6.01}, {"member": "Sc"}, {"member": "Ti"}, {"member": "Ni", "rev-vdW-DF2": 2.35, "RPBE": 2.27, "BEEF-vdW": 2.36, "r²SCAN+rVV10": 2.66}, {"member": "Cu", "rev-vdW-DF2": 3.32, "RPBE": 3.25, "BEEF-vdW": 3.39, "r²SCAN+rVV10": 3.66}, {"member": "Zn", "note": "At 0.8 Å the guest lies 2.0 Å off the site, beside or over the vacancy, rather than in it.", "rev-vdW-DF2": 3.64, "RPBE": 3.6, "BEEF-vdW": 3.75, "r²SCAN+rVV10": 3.96}, {"member": "Ga", "note": "At 0.8 Å the guest lies 0.8 Å off the site, beside or over the vacancy, rather than in it.", "rev-vdW-DF2": 2.39, "RPBE": 2.7, "BEEF-vdW": 2.68, "r²SCAN+rVV10": 2.7}, {"member": "Ge", "note": "At 0.8 Å the guest lies 1.4 Å off the site, beside or over the vacancy, rather than in it. The state at 0.8 Å has one of the film's atoms 1.3 Å off its site, so its energy includes that rearrangement. The state at 3.3 Å isn't the lowest that was found. A structure with one of the film's atoms moved by over 1.5 Å lies 0.53 eV lower, in rev-vdW-DF2 on the structures' mesh, and such structures weren't sought for themselves.", "rev-vdW-DF2": 4.28, "RPBE": 4.3, "BEEF-vdW": 4.5, "r²SCAN+rVV10": 4.8}, {"member": "As", "note": "At 0.8 Å the guest lies 2.2 Å off the site, beside or over the vacancy, rather than in it. The state at 1.2 Å isn't the lowest that was found. A structure with the guest over 2.4 Å from the site lies 0.79 eV lower, in rev-vdW-DF2 on the structures' mesh, and such structures weren't sought for themselves. The state at 3.3 Å isn't the lowest that was found. A structure with one of the film's atoms moved by over 1.5 Å lies 0.91 eV lower, in rev-vdW-DF2 on the structures' mesh, and such structures weren't sought for themselves. The state at 4.2 Å isn't the lowest that was found. A structure with one of the film's atoms moved by over 1.5 Å lies 0.28 eV lower, in rev-vdW-DF2 on the structures' mesh, and such structures weren't sought for themselves.", "rev-vdW-DF2": 3.34, "RPBE": 3.86, "BEEF-vdW": 3.71, "r²SCAN+rVV10": 4.08}, {"member": "Br", "note": "At 4.2 Å the guest lies 1.1 Å off the site, beside or over the vacancy, rather than in it. The state at 4.2 Å has one of the film's atoms 1.4 Å off its site, so its energy includes that rearrangement.", "rev-vdW-DF2": 5.57, "RPBE": 6.34, "BEEF-vdW": 6.25, "r²SCAN+rVV10": 6.35}, {"member": "Zr", "RPBE": -0.04, "BEEF-vdW": -0.02, "r²SCAN+rVV10": 0.02}, {"member": "Nb"}, {"member": "Mo", "r²SCAN+rVV10": 0.2}, {"member": "Ru"}, {"member": "Rh"}, {"member": "Pd", "rev-vdW-DF2": 1.82, "RPBE": 1.81, "BEEF-vdW": 1.96, "r²SCAN+rVV10": 2.09}, {"member": "Ag", "rev-vdW-DF2": 3.64, "RPBE": 3.7, "BEEF-vdW": 3.91, "r²SCAN+rVV10": 4.07}, {"member": "In", "note": "At 0.8 Å the guest lies 1.6 Å off the site, beside or over the vacancy, rather than in it.", "rev-vdW-DF2": 2.29, "RPBE": 2.75, "BEEF-vdW": 2.62, "r²SCAN+rVV10": 2.63}, {"member": "Sn", "note": "At 0.8 Å the guest lies 1.4 Å off the site, beside or over the vacancy, rather than in it. The state at 3.3 Å isn't the lowest that was found. A structure with one of the film's atoms moved by over 1.5 Å lies 0.44 eV lower, in rev-vdW-DF2 on the structures' mesh, and such structures weren't sought for themselves. The state at 4.2 Å isn't the lowest that was found. A structure with one of the film's atoms moved by over 1.5 Å lies 0.09 eV lower, in rev-vdW-DF2 on the structures' mesh, and such structures weren't sought for themselves.", "rev-vdW-DF2": 4.77, "RPBE": 4.85, "BEEF-vdW": 5.01, "r²SCAN+rVV10": 5.23}, {"member": "Sb", "note": "At 0.8 Å the guest lies 2.0 Å off the site, beside or over the vacancy, rather than in it. The state at 0.8 Å isn't the lowest that was found. A structure with the guest over 2.4 Å from the site lies 0.41 eV lower, in rev-vdW-DF2 on the structures' mesh, and such structures weren't sought for themselves. The state at 4.2 Å isn't the lowest that was found. A structure with one of the film's atoms moved by over 1.5 Å lies 0.33 eV lower, in rev-vdW-DF2 on the structures' mesh, and such structures weren't sought for themselves.", "rev-vdW-DF2": 3.64, "RPBE": 4.15, "BEEF-vdW": 4.0, "r²SCAN+rVV10": 4.32}, {"member": "I", "note": "At 0.8 Å the guest lies 2.1 Å off the site, beside or over the vacancy, rather than in it. The state at 0.8 Å has one of the film's atoms 1.3 Å off its site, so its energy includes that rearrangement. The state at 4.2 Å isn't the lowest that was found. A structure with one of the film's atoms moved by over 1.5 Å lies 0.42 eV lower, in rev-vdW-DF2 on the structures' mesh, and such structures weren't sought for themselves.", "rev-vdW-DF2": 6.33, "RPBE": 7.07, "BEEF-vdW": 6.95, "r²SCAN+rVV10": 7.26}, {"member": "Hf", "rev-vdW-DF2": -0.03, "RPBE": 0.07, "BEEF-vdW": 0.07, "r²SCAN+rVV10": 0.05}, {"member": "W", "rev-vdW-DF2": 0.6}, {"member": "Ir", "rev-vdW-DF2": 1.1, "RPBE": 1.04, "BEEF-vdW": 1.09, "r²SCAN+rVV10": 1.17}, {"member": "Pt", "rev-vdW-DF2": 1.63, "RPBE": 1.6, "BEEF-vdW": 1.73, "r²SCAN+rVV10": 1.83}]}, {"quantity": "the energy at the outer site over that at the inner, in eV", "methods_and_checks": ["Plane-wave PAW DFT in VASP 6.6.1, with its usual datasets at 450 eV. rev-vdW-DF2 made the structures, from the proposals of the learned potential PET-MAD. RPBE, BEEF-vdW and r²SCAN+rVV10 are single points on those, with all lengths scaled to each one's own lattice. The face is an ideal one, in a small cell with no other defect, and energies are electronic unless they say otherwise. The outer site is that element's outermost, and the inner one the deepest that was calculated on the same sublattice, each with its depth under the face's outermost atoms. B, C, N, O, P, S, the halogens, Ga, As, In and Sb are counted from their hydrides less H2, H from H2, Mn from its free atom, and the rest from their solids. Our check against measurements, mostly quoted ones, had only lone atoms in pure metals, with no halogen and only two on a lattice site. It added the interstitials' zero-point energies. For the deepest H's energy against the enthalpy of solution in the bulk, in 14 cases (H), rev-vdW-DF2 was off by a mean 0.11 eV (24% of their mean size), and by 21% in the changes between them, which met our mark. The first figure is 42% in RPBE, 52% in BEEF-vdW and 23% in r²SCAN+rVV10. For the face's state against the deepest, beside the enthalpy of segregation, in 15 cases (C, S, Si and H), rev-vdW-DF2 was off by a mean 0.29 eV (23% of their mean size), and by 56% in the changes between them, which missed our mark. The first figure is 25% in RPBE, 25% in BEEF-vdW and 30% in r²SCAN+rVV10. Those on a lattice site were off by 0.70 eV (50%) and 0.75 eV (79%), against measurements that we had marked beforehand as weak."], "members": [{"member": "B", "note": "At 0.8 Å the guest lies 1.1 Å off the site, beside or over the vacancy, rather than in it. At 4.2 Å the guest lies 1.3 Å off the site, beside or over the vacancy, rather than in it. The state at 0.8 Å has one of the film's atoms 1.3 Å off its site, so its energy includes that rearrangement. The state at 0.8 Å isn't the lowest that was found. A structure with the guest over 2.4 Å from the site lies 0.82 eV lower, in rev-vdW-DF2 on the structures' mesh, and such structures weren't sought for themselves. The state at 1.2 Å isn't the lowest that was found. A structure with the guest over 2.4 Å from the site lies 1.10 eV lower, in rev-vdW-DF2 on the structures' mesh, and such structures weren't sought for themselves. The state at 3.3 Å isn't the lowest that was found. A structure with the guest over 2.4 Å from the site lies 0.49 eV lower, in rev-vdW-DF2 on the structures' mesh, and such structures weren't sought for themselves. The state at 4.2 Å isn't the lowest that was found. A structure with the guest over 2.4 Å from the site lies 0.66 eV lower, in rev-vdW-DF2 on the structures' mesh, and such structures weren't sought for themselves.", "rev-vdW-DF2": -1.63, "RPBE": -1.55, "BEEF-vdW": -1.69, "r²SCAN+rVV10": -1.67}, {"member": "C", "note": "At 0.8 Å the guest lies 1.5 Å off the site, beside or over the vacancy, rather than in it. At 4.2 Å the guest lies 1.4 Å off the site, beside or over the vacancy, rather than in it. The state at 0.8 Å isn't the lowest that was found. A structure with one of the film's atoms moved by over 1.5 Å lies 1.16 eV lower, in rev-vdW-DF2 on the structures' mesh, and such structures weren't sought for themselves. The state at 1.2 Å isn't the lowest that was found. A structure with the guest over 2.4 Å from the site lies 0.56 eV lower, in rev-vdW-DF2 on the structures' mesh, and such structures weren't sought for themselves. The state at 3.3 Å has one of the film's atoms 1.3 Å off its site, so its energy includes that rearrangement. The state at 4.2 Å has one of the film's atoms 1.3 Å off its site, so its energy includes that rearrangement. The state at 4.2 Å isn't the lowest that was found. A structure with the guest over 2.4 Å from the site lies 0.25 eV lower, in rev-vdW-DF2 on the structures' mesh, and such structures weren't sought for themselves.", "rev-vdW-DF2": -1.35, "RPBE": -1.37, "BEEF-vdW": -1.59, "r²SCAN+rVV10": -1.53}, {"member": "N", "note": "At 0.8 Å the guest lies 1.6 Å off the site, beside or over the vacancy, rather than in it. At 4.2 Å the guest lies 1.4 Å off the site, beside or over the vacancy, rather than in it. The state at 0.8 Å has one of the film's atoms 1.4 Å off its site, so its energy includes that rearrangement. The state at 0.8 Å isn't the lowest that was found. A structure with one of the film's atoms moved by over 1.5 Å lies 0.74 eV lower, in rev-vdW-DF2 on the structures' mesh, and such structures weren't sought for themselves.", "rev-vdW-DF2": -1.83, "RPBE": -1.91, "BEEF-vdW": -2.06, "r²SCAN+rVV10": -2.05}, {"member": "O", "note": "At 0.8 Å the guest lies 1.3 Å off the site, beside or over the vacancy, rather than in it. At 4.2 Å the guest lies 1.6 Å off the site, beside or over the vacancy, rather than in it. The state at 0.8 Å has one of the film's atoms 1.3 Å off its site, so its energy includes that rearrangement. The state at 0.8 Å isn't the lowest that was found. A structure with one of the film's atoms moved by over 1.5 Å lies 0.29 eV lower, in rev-vdW-DF2 on the structures' mesh, and such structures weren't sought for themselves. The state at 1.2 Å isn't the lowest that was found. A structure with the guest over 2.4 Å from the site lies 0.57 eV lower, in rev-vdW-DF2 on the structures' mesh, and such structures weren't sought for themselves.", "rev-vdW-DF2": -2.27, "RPBE": -2.33, "BEEF-vdW": -2.51, "r²SCAN+rVV10": -2.37}, {"member": "F", "note": "At 0.8 Å the guest lies 1.7 Å off the site, beside or over the vacancy, rather than in it. At 4.2 Å the guest lies 1.1 Å off the site, beside or over the vacancy, rather than in it. The state at 0.8 Å isn't the lowest that was found. A structure with the guest over 2.4 Å from the site lies 0.95 eV lower, in rev-vdW-DF2 on the structures' mesh, and such structures weren't sought for themselves. The state at 1.2 Å isn't the lowest that was found. A structure with the guest over 2.4 Å from the site lies 1.17 eV lower, in rev-vdW-DF2 on the structures' mesh, and such structures weren't sought for themselves. The state at 3.3 Å has one of the film's atoms 1.4 Å off its site, so its energy includes that rearrangement. The state at 3.3 Å isn't the lowest that was found. A structure with the guest over 2.4 Å from the site lies 0.73 eV lower, in rev-vdW-DF2 on the structures' mesh, and such structures weren't sought for themselves.", "rev-vdW-DF2": -2.69, "RPBE": -2.84, "BEEF-vdW": -3.0, "r²SCAN+rVV10": -2.95}, {"member": "Mg", "rev-vdW-DF2": -1.86, "RPBE": -1.77, "BEEF-vdW": -1.92, "r²SCAN+rVV10": -2.01}, {"member": "Si", "note": "At 0.8 Å the guest lies 1.1 Å off the site, beside or over the vacancy, rather than in it. The state at 3.3 Å isn't the lowest that was found. A structure with one of the film's atoms moved by over 1.5 Å lies 0.21 eV lower, in rev-vdW-DF2 on the structures' mesh, and such structures weren't sought for themselves.", "rev-vdW-DF2": -1.53, "RPBE": -1.42, "BEEF-vdW": -1.55, "r²SCAN+rVV10": -1.66}, {"member": "P", "note": "At 0.8 Å the guest lies 2.1 Å off the site, beside or over the vacancy, rather than in it. At 4.2 Å the guest lies 0.9 Å off the site, beside or over the vacancy, rather than in it. The state at 1.2 Å isn't the lowest that was found. A structure with the guest over 2.4 Å from the site lies 0.44 eV lower, in rev-vdW-DF2 on the structures' mesh, and such structures weren't sought for themselves. The state at 3.3 Å isn't the lowest that was found. A structure with one of the film's atoms moved by over 1.5 Å lies 0.65 eV lower, in rev-vdW-DF2 on the structures' mesh, and such structures weren't sought for themselves. The state at 4.2 Å isn't the lowest that was found. A structure with one of the film's atoms moved by over 1.5 Å lies 0.33 eV lower, in rev-vdW-DF2 on the structures' mesh, and such structures weren't sought for themselves.", "rev-vdW-DF2": -2.01, "RPBE": -2.08, "BEEF-vdW": -2.22, "r²SCAN+rVV10": -2.37}, {"member": "S", "note": "At 0.8 Å the guest lies 2.2 Å off the site, beside or over the vacancy, rather than in it. At 4.2 Å the guest lies 1.1 Å off the site, beside or over the vacancy, rather than in it. The state at 0.8 Å isn't the lowest that was found. A structure with the guest over 2.4 Å from the site lies 0.33 eV lower, in rev-vdW-DF2 on the structures' mesh, and such structures weren't sought for themselves. The state at 1.2 Å isn't the lowest that was found. A structure with the guest over 2.4 Å from the site lies 0.29 eV lower, in rev-vdW-DF2 on the structures' mesh, and such structures weren't sought for themselves. The state at 3.3 Å has one of the film's atoms 1.5 Å off its site, so its energy includes that rearrangement. The state at 3.3 Å isn't the lowest that was found. A structure with one of the film's atoms moved by over 1.5 Å lies 0.76 eV lower, in rev-vdW-DF2 on the structures' mesh, and such structures weren't sought for themselves.", "rev-vdW-DF2": -2.66, "RPBE": -2.92, "BEEF-vdW": -3.06, "r²SCAN+rVV10": -3.06}, {"member": "Cl", "note": "At 0.8 Å the guest lies 1.7 Å off the site, beside or over the vacancy, rather than in it. At 4.2 Å the guest lies 1.0 Å off the site, beside or over the vacancy, rather than in it. The state at 0.8 Å isn't the lowest that was found. A structure with the guest over 2.4 Å from the site lies 1.02 eV lower, in rev-vdW-DF2 on the structures' mesh, and such structures weren't sought for themselves. The state at 3.3 Å has one of the film's atoms 1.4 Å off its site, so its energy includes that rearrangement. The state at 3.3 Å isn't the lowest that was found. A structure with one of the film's atoms moved by over 1.5 Å lies 1.74 eV lower, in rev-vdW-DF2 on the structures' mesh, and such structures weren't sought for themselves.", "rev-vdW-DF2": -3.54, "RPBE": -3.75, "BEEF-vdW": -3.96, "r²SCAN+rVV10": -3.99}, {"member": "Sc", "rev-vdW-DF2": -0.74, "RPBE": -0.76, "BEEF-vdW": -0.78, "r²SCAN+rVV10": -0.83}, {"member": "Ti", "rev-vdW-DF2": -0.14, "BEEF-vdW": -0.16}, {"member": "Ni", "rev-vdW-DF2": -1.57, "RPBE": -1.52, "BEEF-vdW": -1.65, "r²SCAN+rVV10": -1.73}, {"member": "Cu", "rev-vdW-DF2": -1.7, "RPBE": -1.67, "BEEF-vdW": -1.81, "r²SCAN+rVV10": -1.87}, {"member": "Zn", "note": "At 0.8 Å the guest lies 2.0 Å off the site, beside or over the vacancy, rather than in it.", "rev-vdW-DF2": -2.02, "RPBE": -2.01, "BEEF-vdW": -2.18, "r²SCAN+rVV10": -2.1}, {"member": "Ga", "note": "At 0.8 Å the guest lies 0.8 Å off the site, beside or over the vacancy, rather than in it.", "rev-vdW-DF2": -2.2, "RPBE": -2.14, "BEEF-vdW": -2.33, "r²SCAN+rVV10": -2.28}, {"member": "Ge", "note": "At 0.8 Å the guest lies 1.4 Å off the site, beside or over the vacancy, rather than in it. The state at 0.8 Å has one of the film's atoms 1.3 Å off its site, so its energy includes that rearrangement. The state at 3.3 Å isn't the lowest that was found. A structure with one of the film's atoms moved by over 1.5 Å lies 0.53 eV lower, in rev-vdW-DF2 on the structures' mesh, and such structures weren't sought for themselves.", "rev-vdW-DF2": -2.27, "RPBE": -2.22, "BEEF-vdW": -2.46, "r²SCAN+rVV10": -2.45}, {"member": "As", "note": "At 0.8 Å the guest lies 2.2 Å off the site, beside or over the vacancy, rather than in it. The state at 1.2 Å isn't the lowest that was found. A structure with the guest over 2.4 Å from the site lies 0.79 eV lower, in rev-vdW-DF2 on the structures' mesh, and such structures weren't sought for themselves. The state at 3.3 Å isn't the lowest that was found. A structure with one of the film's atoms moved by over 1.5 Å lies 0.91 eV lower, in rev-vdW-DF2 on the structures' mesh, and such structures weren't sought for themselves. The state at 4.2 Å isn't the lowest that was found. A structure with one of the film's atoms moved by over 1.5 Å lies 0.28 eV lower, in rev-vdW-DF2 on the structures' mesh, and such structures weren't sought for themselves.", "rev-vdW-DF2": -2.65, "RPBE": -2.75, "BEEF-vdW": -2.92, "r²SCAN+rVV10": -3.07}, {"member": "Zr", "rev-vdW-DF2": -0.38, "RPBE": -0.39, "BEEF-vdW": -0.41, "r²SCAN+rVV10": -0.45}, {"member": "Nb", "rev-vdW-DF2": -0.06, "RPBE": -0.06, "BEEF-vdW": -0.07, "r²SCAN+rVV10": -0.07}, {"member": "Mo", "BEEF-vdW": -0.25, "r²SCAN+rVV10": -0.25}, {"member": "Ru", "rev-vdW-DF2": -0.95, "BEEF-vdW": -0.96, "r²SCAN+rVV10": -1.0}, {"member": "Rh", "rev-vdW-DF2": -1.23, "RPBE": -1.21, "BEEF-vdW": -1.28, "r²SCAN+rVV10": -1.33}, {"member": "Pd", "rev-vdW-DF2": -1.38, "RPBE": -1.31, "BEEF-vdW": -1.38, "r²SCAN+rVV10": -1.39}, {"member": "Ag", "rev-vdW-DF2": -1.83, "RPBE": -1.87, "BEEF-vdW": -2.01, "r²SCAN+rVV10": -1.98}, {"member": "In", "note": "At 0.8 Å the guest lies 1.6 Å off the site, beside or over the vacancy, rather than in it.", "rev-vdW-DF2": -2.92, "RPBE": -2.94, "BEEF-vdW": -3.13, "r²SCAN+rVV10": -3.02}, {"member": "Sn", "note": "At 0.8 Å the guest lies 1.4 Å off the site, beside or over the vacancy, rather than in it. The state at 3.3 Å isn't the lowest that was found. A structure with one of the film's atoms moved by over 1.5 Å lies 0.44 eV lower, in rev-vdW-DF2 on the structures' mesh, and such structures weren't sought for themselves. The state at 4.2 Å isn't the lowest that was found. A structure with one of the film's atoms moved by over 1.5 Å lies 0.09 eV lower, in rev-vdW-DF2 on the structures' mesh, and such structures weren't sought for themselves.", "rev-vdW-DF2": -3.26, "RPBE": -3.21, "BEEF-vdW": -3.44, "r²SCAN+rVV10": -3.43}, {"member": "Sb", "note": "At 0.8 Å the guest lies 2.0 Å off the site, beside or over the vacancy, rather than in it. The state at 0.8 Å isn't the lowest that was found. A structure with the guest over 2.4 Å from the site lies 0.41 eV lower, in rev-vdW-DF2 on the structures' mesh, and such structures weren't sought for themselves. The state at 4.2 Å isn't the lowest that was found. A structure with one of the film's atoms moved by over 1.5 Å lies 0.33 eV lower, in rev-vdW-DF2 on the structures' mesh, and such structures weren't sought for themselves.", "rev-vdW-DF2": -3.35, "RPBE": -3.38, "BEEF-vdW": -3.56, "r²SCAN+rVV10": -3.78}, {"member": "I", "note": "At 0.8 Å the guest lies 2.1 Å off the site, beside or over the vacancy, rather than in it. The state at 0.8 Å has one of the film's atoms 1.3 Å off its site, so its energy includes that rearrangement. The state at 4.2 Å isn't the lowest that was found. A structure with one of the film's atoms moved by over 1.5 Å lies 0.42 eV lower, in rev-vdW-DF2 on the structures' mesh, and such structures weren't sought for themselves.", "rev-vdW-DF2": -5.79, "RPBE": -5.91, "BEEF-vdW": -6.15, "r²SCAN+rVV10": -6.49}, {"member": "Hf", "RPBE": -0.26, "BEEF-vdW": -0.26, "r²SCAN+rVV10": -0.26}, {"member": "W", "rev-vdW-DF2": -0.2, "RPBE": -0.19, "BEEF-vdW": -0.19, "r²SCAN+rVV10": -0.2}, {"member": "Ir", "rev-vdW-DF2": -1.28, "RPBE": -1.26, "BEEF-vdW": -1.31, "r²SCAN+rVV10": -1.36}, {"member": "Pt", "rev-vdW-DF2": -1.51, "RPBE": -1.46, "BEEF-vdW": -1.52, "r²SCAN+rVV10": -1.54}]}]}